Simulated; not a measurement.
{"material": "amorphous Ge₃₅Te₅₀Se₁₅", "nominal_atomic_percent": {"Ge": 35.0, "Se": 15.0, "Te": 50.0}, "how_its_cells_were_made": "A learned potential (a NEP) cooled 6 melts of about 100 atoms (starting temperature 1200 K) at 0.7 K/ps, under 0.3 GPa, and another, PET-MAD, annealed them. VASP, in r²SCAN+rVV10 without spin, then relaxed each glass's atoms and volume at 0 K. The melts were cooled under a load, which was chosen to bring six trial glasses near their measured densities. So fast a quench leaves more disorder than a real glass has, and the composition may really crystallise or unmix.", "cell": "Number 5 of 6. One cell's values scatter about the glass's.", "atoms_in_the_cell": {"Ge": 35, "Se": 15, "Te": 50}, "structure": {"method": "A learned potential's quench, last relaxed in r²SCAN+rVV10 by our DFT code.", "cubic_cell_side_angstrom": 14.677, "positions_angstrom": {"Ge": [[12.75, 9.18, 3.55], [1.62, 13.54, 1.47], [3.75, 0.58, 9.56], [11.68, 2.2, 10.5], [13.08, 11.35, 12.07], [13.37, 4.85, 11.94], [5.62, 8.07, 11.8], [2.82, 14.42, 5.28], [7.77, 4.13, 4.81], [5.56, 6.52, 3.35], [8.6, 3.88, 7.95], [8.16, 14.47, 0.44], [5.03, 0.35, 13.95], [9.55, 9.6, 4.13], [0.72, 7.08, 3.59], [10.07, 0.24, 7.63], [0.63, 8.05, 5.98], [7.31, 11.21, 12.9], [3.46, 6.87, 9.56], [1.86, 1.3, 1.68], [9.12, 13.66, 4.3], [5.19, 1.42, 3.06], [5.22, 8.17, 14.27], [8.73, 6.19, 14.61], [0.61, 0.7, 8.16], [10.0, 5.05, 11.18], [1.51, 7.91, 12.81], [1.19, 14.01, 12.2], [4.18, 8.71, 6.2], [6.76, 13.79, 7.29], [0.65, 11.51, 4.23], [12.08, 8.03, 13.95], [13.85, 0.38, 4.63], [13.46, 5.84, 2.61], [7.68, 14.14, 11.03]], "Se": [[7.54, 0.46, 5.43], [2.1, 9.87, 6.58], [0.56, 13.54, 6.2], [1.62, 1.62, 4.05], [0.22, 9.2, 2.43], [11.28, 10.91, 2.99], [13.09, 10.24, 14.16], [5.78, 12.71, 11.87], [6.17, 0.68, 9.14], [7.92, 5.51, 12.52], [7.33, 1.53, 13.73], [12.54, 4.24, 9.57], [3.93, 2.27, 0.96], [13.48, 9.65, 5.79], [5.51, 6.08, 10.51]], "Te": [[10.15, 3.57, 5.82], [13.9, 13.06, 2.3], [13.36, 13.82, 12.83], [8.69, 6.38, 8.8], [10.52, 6.89, 6.7], [7.31, 3.02, 2.51], [13.17, 3.23, 2.83], [2.54, 12.59, 13.9], [7.84, 9.3, 11.21], [2.89, 9.05, 0.19], [3.93, 4.6, 4.07], [5.88, 9.94, 7.74], [1.28, 1.94, 12.04], [3.99, 2.26, 11.62], [14.38, 6.38, 7.81], [2.88, 2.06, 7.56], [2.3, 5.56, 2.09], [11.98, 7.2, 11.48], [9.67, 8.63, 0.2], [11.35, 3.1, 13.05], [7.72, 11.5, 4.1], [4.32, 8.81, 3.59], [6.28, 3.39, 6.84], [10.34, 4.54, 0.97], [3.14, 12.4, 3.23], [12.29, 10.35, 8.54], [14.5, 2.48, 0.51], [4.6, 12.33, 7.03], [1.48, 5.41, 10.5], [6.01, 13.76, 1.71], [10.8, 11.18, 10.79], [3.61, 6.32, 7.02], [6.05, 5.91, 0.76], [9.4, 12.56, 13.71], [11.28, 6.99, 3.44], [7.71, 6.76, 4.75], [6.65, 10.14, 0.52], [9.92, 9.63, 6.97], [2.72, 5.52, 13.01], [10.08, 0.2, 2.19], [0.15, 10.56, 10.37], [2.11, 13.0, 9.95], [12.29, 14.67, 9.15], [8.64, 12.67, 8.72], [14.44, 4.53, 5.69], [13.98, 6.32, 0.06], [9.01, 2.42, 10.07], [11.29, 13.4, 5.73], [13.38, 2.27, 6.95], [3.36, 9.14, 10.93]]}}, "density": {"method": "The volume that VASP's r²SCAN+rVV10 gave after the learned potential's quench.", "known_error": "It was about 4% under the measured density in 32 chalcogenide glasses and films.", "g_per_cm3": 5.31}, "thermal_conductivity": {"method": "Calculated by the harmonic theory of Allen and Feldman, in r²SCAN+rVV10 without spin, by our plane-wave PAW DFT code. That relaxed the cell's atoms again at its volume, to 0.003 eV/Å, and found its force constants by perturbation theory, at 300 eV and Γ. They were interpolated to 4×4×4 wavevectors, with the long-ranged forces of the Born charges. A mode's diffusivity sums its couplings to the others by the heat flux, and we gave that sum's delta function a Gaussian's standard deviation of 0.31 meV, which is four spacings of the lower half of the modes. The modes have Bose–Einstein statistics, and the structure is frozen at every temperature. Anharmonicity, the long free paths of sound waves, any electrons' heat and a film's interfaces are left out.", "known_error": "It usually reads low, and it failed its check on changes. For about 35 chalcogenide glasses and films at room temperature, it gave a median of about 0.75 of the measured value, and 0.6 to 1.15 for eight in ten. Most bulk selenides read about 0.7, as did Ge₂Sb₂Te₅, the best-measured film, while one laboratory's films and two Te-rich glasses mostly read high. It followed the changes among bulk Ge–Ga–Se glasses, but among like tellurides it did worse than assuming none. Other temperatures are unchecked, and many such glasses soften or crystallise below 600 K.", "at_300_k_w_per_m_k": 0.147, "along_x_y_and_z_at_300_k_w_per_m_k": [0.144, 0.13, 0.167], "by_temperature_w_per_m_k": {"100 K": 0.137, "150 K": 0.143, "200 K": 0.145, "250 K": 0.147, "300 K": 0.147, "400 K": 0.148, "500 K": 0.148, "600 K": 0.148}}, "dielectric_response": {"method": "Perturbation theory in r²SCAN+rVV10 by our DFT code, on one shifted k-point, with the ions' part from the harmonic modes at Γ. One soft mode can dominate that part in a cell.", "known_error": "These weren't checked against measurements, and defect levels in a quenched cell's gap can inflate them. In 99 chalcogenide cells the electronic constant was a median 6% above that of a method in VASP, and the static one 9%. In this cell, the program warned that the k-points may be too few for this response.", "electronic_dielectric_constant": 16.0, "static_dielectric_constant": 32.8, "mean_born_charges_e": {"Ge": 2.27, "Se": -2.23, "Te": -0.92}}, "run_times": ["r²SCAN+rVV10 relaxation, perturbation theory with a field and Allen–Feldman sums in our DFT code (100 atoms): 1,093 s on 16 vCPUs (AMD EPYC)."]}